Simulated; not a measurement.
{"formula": "GaPO2S2", "space_group": "P1", "property": "Bader charges", "method": {"name": "r²SCAN, with Bader's analysis of the density", "program": "our DFT code", "known_error": "In our tests on over 100 crystals, our DFT code's and VASP's mean charges of an element differed by 0.01 e in the median, and by about 0.3 e at most, in perchlorates, where our DFT code's match a calculation with all the electrons."}, "notes": ["A Bader charge is not an oxidation state: in a salt it's usually smaller, and in an alloy it also counts how the atoms share the space.", "Our own script averages the atoms' charges, and gives any maximum of the density on a bond between two like atoms of a non-metal or metalloid to those atoms.", "The remaining notes are on the crystal's structure and ground state.", "The gap in r²SCAN is typically 20 to 30% too narrow, by our tests."], "structure": {"cell": {"a": 5.099, "b": 5.349, "c": 5.424, "alpha": 94.08, "beta": 115.55, "gamma": 114.75}, "sites": [["Ga", "1a", 0, 0, 0], ["P", "1a", 0.4985, 0.2301, 0.7688], ["O", "1a", 0.2513, 1.0004, 0.8345], ["O", "1a", 0.7231, 0.1203, 0.7445], ["S", "1a", 0.2837, 0.3543, 0.4252], ["S", "1a", 0.759, 0.6021, 0.1072]], "relaxed_in": "r²SCAN", "starting_structure": "a calculated one from the Open Quantum Materials Database"}, "values": {"mean_charges_e": {"Ga": 1.68, "P": 2.87, "O": -1.47, "S": -0.8}, "mean_basin_volumes_Å3": {"Ga": 10.9, "P": 6.1, "O": 17.8, "S": 30.2}}, "ground_state": {"method": "r²SCAN", "program": "our DFT code", "energy_above_hull_meV_per_atom": 83, "magnetic_order": "none"}, "run_times": {"this_property": ["Our DFT code, r²SCAN single point with Bader charges (6 atoms, 392 k-points): 40 s on 4 vCPUs (Intel Xeon)."]}}